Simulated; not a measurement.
{"formula": "CrTiF6", "space_group": "I4/mmm", "property": "altermagnetism and spin splitting", "method": {"name": "r²SCAN+U (U = 1 eV on Cr and 1.4 eV on Ti)", "program": "dft", "known_error": "Its classing of a given order agreed with a second analysis for all 137 antiferromagnets in our tests, so it is as sure as the calculated order and structure."}, "notes": ["These values belong to the calculated collinear order, which may well not be the real one, and another order would have others.", "The remaining notes are on the crystal's structure and ground state.", "In our tests on five chlorides and bromides, the gap in r²SCAN with a U was up to 1.5 eV too narrow. We have tested no fluoride, whose gap may be several eV too narrow.", "r²SCAN+U can choose the wrong magnetic order, or give one to a crystal that really has none."], "caution": "The crystal's structure or ground state is in some doubt; see the notes after the results.", "structure": {"cell": {"a": 5.491, "c": 8.235}, "sites": [["Cr", "2a", 0, 0, 0], ["Ti", "2b", 0, 0, 0.5], ["F", "4e", 0, 0, 0.2755], ["F", "8h", 0.2563, 0.2563, 0]], "relaxed_in": "r²SCAN+U (U = 1 eV on Cr and 1.4 eV on Ti)", "starting_structure": "a calculated one, made by putting other elements into a structure from the Materials Project or the Crystallography Open Database and relaxing it with the learned potential PET-OMat"}, "values": {"is_altermagnet": false, "largest_spin_moment_within_a_sphere_μB": 3.11}, "ground_state": {"method": "r²SCAN+U", "program": "dft", "energy_above_hull_meV_per_atom": 78, "magnetic_order": "antiferromagnetic"}, "notes_on_the_results": {"notes": ["In the calculated order, spins are opposed in all of the Cr–Cr pairs at 5.49 Å and in half at 5.66 Å. The real crystal's pattern can be another.", "It isn't an altermagnet, since a translation takes one spin's atoms to the other's, which makes the two spins' bands the same at every k-point. None of the orders that were searched is one.", "The remaining notes are on the crystal's structure and ground state.", "The crystal lies 78 meV per atom above another structure of this formula, one from our own calculations in space group P-1."]}}